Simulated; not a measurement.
{"formula": "Tm5Os4Ge10", "space_group": "P4/mbm", "property": "orbital make-up of the electronic states", "method": {"name": "r²SCAN, with Löwdin's projections of the states", "program": "our DFT code", "known_error": "In our tests on 61 crystals, our DFT code and VASP agreed within 0.05 eV on a centre and 1 point on a share nine times in ten, but another choice of orbitals often changes a share by 10 to 60% of itself, and typically moves a centre by 0.1 eV, or by 0.3 for an early metal's d and 0.7 for a metal's p."}, "notes": ["Our DFT code projects the states on free atoms' orbitals, made orthogonal by Löwdin's method, and our own script averages over energy, so counts and shares are approximate.", "A shell's centre is the mean energy of the middle 80% of its filled states, over all its element's atoms, and its marks are the means around their 10% and 90% points. Its count includes its share of the bonds, so a formally empty shell has one too.", "Energies are from the Fermi level, and states are counted down to −12 eV, or −17 for Tm 5d, Ge 4s and Ge 4p. A shell may have gaps between its marks, so its centre is a mean and needn't be a level. Weight in a distant band can pull a mark far out, and the centre too.", "Densities of states are of both spins, and are converged to about 5%, except beside narrow peaks and in dips. Those at the Fermi level are averaged over about 0.1 eV, so beside a steep edge they take in its tail.", "The rest of the states lies in shells that aren't named, such as most elements' outer s, or in no orbital, as between the atoms. Most metals' empty p shells aren't projected on, so their neighbours' counts and shares take in part of that weight.", "The d shell of Tm is wide enough to take in part of the neighbours' states, so its weight in the filled states and at the Fermi level can be too high.", "These states are calculated without spin–orbit coupling, which would split Os 5d.", "The remaining notes are on the crystal's structure and ground state.", "Tm is calculated as trivalent, with its 4f electrons held in the core, so their moment and levels are left out. Its PAW file is pslibrary's, regenerated with an added f projector that was set by agreement with VASP.", "The ground state's values with spin–orbit coupling are our DFT code's without it, plus the changes that VASP finds in r²SCAN, since our DFT code can't add it with our PAW files that hold 4f electrons in the core."], "values": {"filled_shells": {"Tm 5d": {"electrons_per_atom": 2.1, "centre_eV": -2.96, "lower_mark_eV": -8.9, "upper_mark_eV": -0.5}, "Os 5d": {"electrons_per_atom": 7.2, "centre_eV": -2.65, "lower_mark_eV": -5.2, "upper_mark_eV": -0.7}, "Ge 4s": {"electrons_per_atom": 1.4, "centre_eV": -8.98, "lower_mark_eV": -11.1, "upper_mark_eV": -4.2}, "Ge 4p": {"electrons_per_atom": 2.8, "centre_eV": -3.4, "lower_mark_eV": -7.2, "upper_mark_eV": -0.9}}, "states_at_the_fermi_level_per_eV_per_atom": 0.48, "mean_states_per_eV_per_atom_in_ranges_from_the_fermi_level": {"−1.5 to 0 eV": 0.59, "−0.3 to 0 eV": 0.5, "0 to 0.3 eV": 0.45, "0 to 1.5 eV": 0.31}, "shares_at_the_fermi_level_percent": {"Os 5d": 37, "Ge 4p": 32, "Tm 5d": 22, "Ge 4s": 4, "the rest": 5}, "states_at_the_fermi_level_per_eV_per_atom_of_its_element": {"Tm 5d": 0.4, "Os 5d": 0.84, "Ge 4s": 0.039, "Ge 4p": 0.29}}, "structure": {"cell": {"a": 12.951, "c": 4.255}, "sites": [["Tm", "2a", 0, 0, 0], ["Tm", "4h", 0.1181, 0.6181, 0.5], ["Tm", "4h", 0.328, 0.828, 0.5], ["Os", "8i", 0.0183, 0.2473, 0], ["Ge", "4g", 0.4324, 0.9324, 0], ["Ge", "8i", 0.165, 0.8008, 0], ["Ge", "8j", 0.0084, 0.1569, 0.5]], "relaxed_in": "r²SCAN", "starting_structure": "a calculated one from the Materials Project"}, "ground_state": {"method": "r²SCAN", "program": "our DFT code", "energy_above_hull_meV_per_atom": 7, "magnetic_order_without_4f_moments": "none"}, "notes_on_the_results": {"notes": ["Within 1.5 eV of the Fermi level the density of states, per eV and atom and averaged over about 0.1 eV, is highest (0.79) at −1.20 eV. Within 1.5 eV of the Fermi level it is lowest (0.16) at +1.40 eV."]}, "run_times": {"this_property": ["Our DFT code, r²SCAN single point with density of states (38 atoms, 72 k-points, 400-point k-mesh for the density of states): 2.2 min on 16 vCPUs (AMD EPYC)."]}}